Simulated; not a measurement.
{"formula": "Li3Al2RhO6", "space_group": "C2/m", "property": "relaxed structure and formation energy", "method": {"name": "r²SCAN", "program": "dft", "known_error": "On oxides and halides in our tests, it missed measured formation enthalpies by 0.07 eV per atom and volumes by 1% on average. Its competing phases and elements may have used any of our builds. Put on one zero, their energies agreed within 0.13 meV per atom in nine of ten, but about one magnetic run in fifty ended in another state."}, "notes": ["A learned potential took the relaxation's first steps, and DFT finished it. No distortion of lower symmetry was looked for, except any that an order of spins or orbitals brings, so the crystal may be unstable against one.", "The hull is built from a list of measured and predicted phases of these elements, in the same method. Most of those were relaxed by a learned potential and then loosely by DFT, which in a few left the potential's cell as it was.", "In our tests the cohesive energies of 22 transition metals missed by 0.4 eV per atom on average, and a compound carries its elements' errors in proportion.", "A label such as Li1 counts that element's sites, in the structure's order.", "The formation energy is relative to bcc Li, fcc Al, fcc Rh and O₂ molecules.", "Our list of phases has no other structure of this formula, so none was compared.", "In our tests on compounds of Rh, Ir, Pd, Pt or Au with oxygen or a halogen, the gap in r²SCAN was typically 30 to 50% narrower than HSE06's, which may itself be too wide."], "structure": {"cell": {"a": 4.969, "b": 8.612, "c": 5.03, "beta": 109.29}, "sites": [["Li", "2a", 0, 0, 0], ["Li", "4g", 0, 0.3358, 0], ["Al", "4h", 0, 0.167, 0.5], ["Rh", "2d", 0, 0.5, 0.5], ["O", "4i", 0.2201, 0, 0.7217], ["O", "8j", 0.2492, 0.1769, 0.2801]], "relaxed_in": "r²SCAN", "before_relaxation": {"source": "a calculated one, made by putting other elements into a structure from the Materials Project or the Crystallography Open Database and relaxing it with the learned potential PET-OMat", "space_group": "C2/m", "cell": {"a": 5.019, "b": 8.696, "c": 5.091, "beta": 109.31}, "sites": [["Li", "2a", 0, 0, 0], ["Li", "4g", 0, 0.336, 0], ["Al", "4h", 0, 0.1669, 0.5], ["Rh", "2d", 0, 0.5, 0.5], ["O", "4i", 0.2205, 0, 0.721], ["O", "8j", 0.2492, 0.1768, 0.2807]]}}, "values": {"formation_energy_eV_per_atom": -2.455, "energy_above_hull_meV_per_atom": 0, "cohesive_energy_eV_per_atom": 5.32, "band_gap_eV": 2.82, "gap_is_direct": false, "least_direct_gap_eV": 2.95, "density_g_per_cm3": 4.47, "volume_Å3_per_atom": 8.47, "magnetic_order": "none", "dimensions_of_bonding": 3, "is_polar": false, "nearest_neighbours_Å": {"Al–O": 1.92, "Li–O": 2.04, "Rh–O": 2.05}, "neighbours": {"Li1": "6 O (2 at 2.04 and 4 at 2.16 Å) [LiO₆ octahedron, angles 83 to 97°]", "Li2": "6 O (2 at 2.06, 2 at 2.15 and 2 at 2.17 Å) [LiO₆ octahedron, angles 82 to 98°]", "Al": "6 O at 1.92 Å [AlO₆ octahedron, angles 83 to 93°]", "Rh": "6 O at 2.05 Å [RhO₆ octahedron, angles 84 to 96°]", "O1": "2 Al at 1.92 Å, 3 Li (1 at 2.04 and 2 at 2.15 Å) and 1 Rh at 2.05 Å", "O2": "2 Al at 1.92 Å, 1 Rh at 2.05 Å and 3 Li (1 at 2.06, 1 at 2.16 and 1 at 2.17 Å)"}, "shortest_distances_of_other_pairs_Å": {"Li–Li": 2.83, "Al–Al": 2.87, "Al–Rh": 2.87, "Li–Rh": 2.89, "Li–Al": 2.89}, "lowest_mixture_of_other_formulas": [{"formula": "LiAlO2", "space_group": "R-3m", "share_of_atoms": 0.667, "formation_energy_eV_per_atom": -2.968, "structure_is_from": "the Materials Project"}, {"formula": "LiRhO2", "space_group": "R-3m", "share_of_atoms": 0.333, "formation_energy_eV_per_atom": -1.425, "structure_is_from": "the Materials Project"}], "energy_above_that_mixture_meV_per_atom": -1}, "notes_on_the_results": {"notes": ["Through its 6 O, each Li shares edges with 6 Li, 4 Al and 2 Rh, and corners with 4 Al and 2 Rh. Through its 6 O, Al shares edges with 6 Li, 3 Al and 3 Rh, and corners with 6 Li. Through its 6 O, Rh shares edges with 6 Li and 6 Al, and corners with 6 Li.", "No moments survive from a start with parallel spins.", "The band gap is indirect, from the zone-boundary point k = (0.5, 0.5, 0) to a point near k = (0.35, 0, −0.26). The least direct gap lies at the zone-boundary point k = (0.5, 0.5, 0). Here k is in the reciprocal axes of the conventional cell."]}, "run_times": {"relaxation_and_ground_state": ["The learned potential PET-MAD, first guess at the structure, which DFT may not use (12 atoms): 11 s on 4 vCPUs (AMD EPYC).", "r²SCAN single point, 2 runs (12 atoms): 12 s (100 k-points, spin-polarised) and 13 s (448 k-points) on 4 vCPUs (Intel Xeon).", "r²SCAN relaxation (12 atoms, 100 k-points, 6 steps): 13 s on 4 vCPUs (Intel Xeon).", "r²SCAN single point with band energies (12 atoms, 100 k-points, bands at 195 k-points): 5 s on 16 vCPUs (Intel Xeon).", "r²SCAN single point with band energies, 2 runs (12 atoms, 100 k-points): 8 s (bands at 64 k-points) and 9 s (bands at 15 k-points) on 4 vCPUs (Intel Xeon).", "Together these used 5.7 vCPU-minutes."]}}